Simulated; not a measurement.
{"film": "amorphous In–Ga–Zn oxide (In:Ga:Zn = 1:2:1)", "defect": "an oxygen vacancy", "series": "Oxygen vacancies in amorphous In–Ga–Zn oxide (In:Ga:Zn = 1:2:1), from site to site", "method": "Plane-wave PAW DFT in our DFT code, at the one k-point (¼, ¼, ¼) and at the film's own fixed lattice. r²SCAN found the structures, with the middle of a smooth cutoff at 330 eV in the searches and then at 540 eV. HSE06, DD-PBE0 and HISS are single points at those structures, at 510 eV. DD-PBE0 has 1/ε∞ = 0.287 of exact exchange, by the film's calculated ε∞, and HISS is a double range-separated hybrid. An even number of electrons was relaxed without spin, and then tested for a lower magnetic state in r²SCAN, but in the hybrids only at saddles with a narrow gap. \"HSE06, relaxed\" is no single point, but has each structure converged again in HSE06. At each charge DFT relaxed starting structures about the site, and for a full shell that stayed there a learned potential proposed more. The lowest form at the site was taken, which needn't be the lowest in the cell. Where hops were searched, it then settled, step by step, into any lower minimum that it reaches with its electrons kept, either over less than 0.2 eV or, if that minimum is no hop away, by a way no higher than its lowest hop. Values are for the settled form unless they say otherwise. A vacancy lies at that O site of the perfect film which is left over when all O are matched to those by the least movement, so it can move while trapped electrons stay on some of the same metals. An ionised one often settles at another site, and its main level then includes that move. Annealing, which wasn't done, would let an ionised one find lower sites and the glass close up further about it, and so raise its levels. A formation energy has the Fermi level at the conduction edge, counts O from ½O₂ and H from ½H₂ at rest, and has Kumagai and Oba's correction for a charge's images. A level (q/q′) is the Fermi level at which those charges tie. Levels are counted from the same method's conduction edge in the perfect cell, with its atoms at rest, so a negative one is in the gap and a positive one in the band. That edge is at Γ, from a 2×2×2 mesh. Electrons that spread over more than a quarter of the atoms are the band's, and give no value. Atoms' shares and charges, lengths and harmonic wavenumbers are r²SCAN's. A free energy adds the ideal gas and three modes for each atom that comes or goes, and no other change in the film's vibrations or edges. To see whether the glass itself had relaxed, each full shell's form was undone, with any missing O put back in the best of up to 25 holes. A form one hop away wasn't, and may include such a gain. It's the end of one of the lowest few hops, and others may end lower. In, Ga and Zn count as bonded to O within 2.65, 2.35 and 2.5 Å, and to H within 2.45, 2.2 and 2.25. A bond to O is broken or made if it passes that by 0.15 Å on both sides. Coordinates are in Å from the O, the vacant site, the H or the middle of two H.", "film's_making": "The film is modelled by 8 cubic, periodic and stoichiometric cells of 171 atoms, with no surface and no hydrogen of their own. A learned potential cooled each from a melt, at 10 K/ps from 1,900 to 700 K, at no pressure. r²SCAN relaxed the cells to zero pressure, though a cube keeps a shear stress of about 1 GPa, and aged them: it put a vacancy (neutral, and +2) or a proton at each O, or a hydride beside each metal atom, relaxed, undid that and relaxed again, and kept any form that was over 0.04 eV lower with no O–O or metal–metal bond. A wider search can still find lower ones. A sputtered or ALD film isn't made so, and its structure may differ.", "known_errors": "At 34 sites r²SCAN's search was repeated with twice the effort and another seed. Of their 60 forms, 49 kept their energy within 0.05 eV. Seven came out lower, by up to 0.4 eV (about 30% of r²SCAN's gap), and four higher, by up to 0.75. Forms in five compositions were relaxed again in cells eight times as large, in r²SCAN at the lower cutoff and with no new search. Some bare vacancies then gave their electrons to the band, and fell by 0.4 to 1.5 eV (30% of r²SCAN's gap or more), so the small cell can hold forms that a film wouldn't. They were all three neutral ones whose filled level lay within 0.3 eV of the conduction edge, three of 13 from there to 0.7, and seven of nine at +1 within 0.6, but none of 13 deeper forms. With electrons kept at the defect, 39 levels moved by 0.05 eV (root mean square; 4% of that gap), and 81 formation energies by 0.06, but 20 others, in which more than five atoms move over 0.5 Å, by 0.18 (15%). At the same structures, 16 r²SCAN levels differed in VASP by 0.04 eV, and 40 formation energies by 0.07 (root mean squares; 3 and 5% of the gap). From each method's conduction edge, 29 levels lay on average 0.57 eV higher in r²SCAN than in the RPA with G₀W₀'s edge, and 0.40 higher in HSE06 (19 and 14% of G₀W₀'s gap). DD-PBE0's and HISS's differed from the RPA's by 2 and 5% of it (root mean squares), though their gaps are 17% wider. Where the ionised vacancy barely stays at its site, how far it settles depends on the search. ", "lab_check": "We found no measured thermodynamic level or formation energy of this defect in an amorphous film, so those and their trends with composition are unchecked. In crystalline ZnO, each method makes the vacancy deep, with no stable +1 charge, as is observed. Its filled level's depth there was 32% (1.0 eV) less than its absorption peak's energy in HSE06, which misses our bar of 0.8 eV, and 9 to 11% less in DD-PBE0 and HISS. With no bar set, 53 neutral vacancies' filled levels in amorphous InGaZnO₄ were compared with the mean optical depths of states in two sorts of transistor, which were put down to vacancies only by comparison with DFT. On average HSE06's were 17 and 31% too shallow, DD-PBE0's 36 and 13% too deep, and HISS's within 15%. HSE06's gap of amorphous InGaZnO₄ is 21% under measured ones, and DD-PBE0's and HISS's are 8 to 9% over.", "cell": {"atoms": "In18 Ga36 Zn18 O99", "side_Å": 12.88, "film's_density_g/cm³": 5.66}, "site": "cell 2, site 80 (InGa2), an O that was chosen at random, apart from its cell's others", "that_O_in_the_perfect_film": {"its_metals_(and_how_many_O_each_has)": "Ga at 1.85 Å (4 O), Ga at 1.89 Å (5 O), In at 2.06 Å (5 O)", "Bader_charge_e": -1.3, "electron's_potential_energy_over_the_mean_at_O_eV": -0.25, "atoms_within_3.5_Å_xyz": "O 0.00 0.00 0.00; Ga -1.63 -0.88 0.11; Ga -0.03 1.77 -0.65; In 1.60 -1.20 0.49; O -1.34 1.34 -1.97; O -1.16 -2.52 0.84; O 1.77 2.33 -0.23; O -2.72 0.13 1.27; O -0.97 2.83 0.54; O 1.47 0.69 2.59; O -2.31 -1.24 -1.57; O 2.92 -0.78 -1.10; O 1.26 -2.96 -0.59"}, "cell's_gap_eV": {"r²SCAN": 1.57, "HSE06": 2.7, "DD-PBE0": 3.76, "HISS": 3.63, "HSE06, relaxed": 2.75}, "calculated_static_permittivity_in_the_correction": 12.2, "charges": [{"charge": "+2", "starting_structures": "27, of which 2 went to another place or bonding", "film's_change": {"furthest_move": "O by 1.53 Å", "move_over_0.5_Å": "12 O, 3 Ga and 3 Zn", "bonds_broken": "3 In–O, 6 Ga–O and 5 Zn–O", "bonds_made": "3 In–O, 4 Ga–O and 4 Zn–O"}, "atoms_within_3.5_Å_xyz": "O -0.56 -1.67 0.29; In 1.53 -0.90 0.29; Ga -1.86 -0.44 -0.32; O 1.51 1.27 -0.01; O -1.23 0.93 -1.48; Ga 0.01 2.05 -0.68; O -2.12 0.42 1.31; O 1.44 0.64 2.65; O -0.89 3.05 0.57; O -2.10 -1.47 -2.03; O 3.08 -0.72 -1.17; O 1.57 -2.96 -0.45; Ga -0.16 -3.47 -0.29", "formation_energy_eV": {"r²SCAN": 3.17, "HSE06": 3.26, "DD-PBE0": 4.13, "HISS": 3.9, "HSE06, relaxed": 3.35}, "of_which_the_images'_correction_in_r²SCAN_eV": 0.33, "a_lower_form_one_hop_away": {"hop": "the vacancy moves", "barrier_in_r²SCAN_eV": 1.28, "formation_energy_eV": {"r²SCAN": 2.29, "HSE06": 2.41, "DD-PBE0": 3.28, "HISS": 3.06, "HSE06, relaxed": 2.5}}}, {"charge": "+1", "starting_structures": "6, of which 3 gave electrons to the conduction band", "trapped_electrons": {"of_the_highest_filled_level": "In with 3 O has 34% (and gains 0.51 e)"}, "film's_change": {"furthest_move": "O by 1.52 Å", "move_over_0.5_Å": "8 O, 1 Zn and 1 Ga", "bonds_broken": "2 In–O, 3 Ga–O and 3 Zn–O", "bonds_made": "2 In–O, 3 Ga–O and 1 Zn–O"}, "trapped_electrons'_Kohn–Sham_level_eV": {"r²SCAN": -0.77, "HSE06": -1.34, "DD-PBE0": -2.28, "HISS": -1.91, "HSE06, relaxed": -1.39}, "formation_energy_eV": {"r²SCAN": 4.02, "HSE06": 4.05, "DD-PBE0": 4.53, "HISS": 4.62, "HSE06, relaxed": 4.1}, "of_which_the_images'_correction_in_r²SCAN_eV": 0.07}, {"charge": "0", "starting_structures": "28, of which 4 gave electrons to the conduction band", "trapped_electrons": {"of_the_highest_filled_level": "In with 3 O has 26% (and gains 0.78 e), Ga with 4 O has 14% (and gains 0.39 e)", "closest_of_those_metals": "In–Ga at 2.75 Å, against 3.58 in the perfect film"}, "film's_change": {"furthest_move": "O by 1.51 Å", "move_over_0.5_Å": "7 O, 1 In, 1 Zn and 2 Ga", "bonds_broken": "2 In–O, 3 Ga–O and 3 Zn–O", "bonds_made": "2 In–O, 4 Ga–O and 1 Zn–O"}, "atoms_within_3.5_Å_xyz": "In 1.41 -0.63 0.16; Ga 0.07 1.69 -0.43; Ga -1.97 -0.61 -0.18; O -1.38 0.83 -1.38; O -1.39 -2.22 0.63; O -2.30 0.33 1.41; O 1.19 -2.65 -0.59; O -0.87 2.85 0.72; O 1.84 2.45 -0.17; O 1.58 0.81 2.65; O -2.10 -1.58 -2.00; O 3.09 -0.63 -1.19", "trapped_electrons'_Kohn–Sham_level_eV": {"r²SCAN": -0.84, "HSE06": -1.46, "DD-PBE0": -2.39, "HISS": -1.99, "HSE06, relaxed": -1.56}, "formation_energy_eV": {"r²SCAN": 3.64, "HSE06": 3.38, "DD-PBE0": 3.42, "HISS": 3.61, "HSE06, relaxed": 3.39}}], "level_(+2/0)_from_the_conduction_edge_eV": {"r²SCAN": 0.24, "HSE06": 0.06, "DD-PBE0": -0.36, "HISS": -0.14, "HSE06, relaxed": 0.02}, "that_level_with_the_lower_forms_one_hop_away_eV": {"r²SCAN": 0.68, "HSE06": 0.49, "DD-PBE0": 0.07, "HISS": 0.28, "HSE06, relaxed": 0.45}, "stable_charge_at_the_conduction_edge,_before_any_hop": {"r²SCAN": "+2", "HSE06": "+2", "DD-PBE0": "0", "HISS": "0", "HSE06, relaxed": "+2"}, "those_methods_agree_on_it": false, "levels_with_every_charge_at_the_chosen_site_eV": {"(+2/+1)": {"r²SCAN": 0.85, "HSE06": 0.78, "DD-PBE0": 0.4, "HISS": 0.72, "HSE06, relaxed": 0.75}, "(+1/0)": {"r²SCAN": -0.37, "HSE06": -0.67, "DD-PBE0": -1.12, "HISS": -1.0, "HSE06, relaxed": -0.7}}, "correlation_energy_U_there,_the_second_electron's_level_less_the_first's_eV": {"r²SCAN": -1.22, "HSE06": -1.45, "DD-PBE0": -1.52, "HISS": -1.72, "HSE06, relaxed": -1.45}, "notes": ["At charge +2, the film doesn't go back once the defect is undone, but in r²SCAN stays 0.13 eV over where it began.", "In DD-PBE0 and HISS, the other charge is the stable one after that hop."], "note_on_the_runs": "A run of rough relaxations has up to four, with the time of all and the steps of the longest.", "run_times": ["rough r²SCAN relaxations of a search, in our DFT code, 47 runs (170 to 171 atoms): 62 to 722 s each on 8 vCPUs (AMD EPYC).", "relaxations with a learned potential, and not DFT, 2 runs (170 atoms): 5 to 6 s each on one shared H100.", "r²SCAN relaxation and single point, in our DFT code, 5 runs (170 to 171 atoms): 218 to 403 s each on 8 vCPUs (AMD EPYC).", "single points in HSE06, DD-PBE0, HISS, with the search for lower states, in our DFT code, 4 runs (170 to 171 atoms): 37 to 86 s each on one H200.", "HSE06 relaxation and single point, in our DFT code, 4 runs (170 to 171 atoms): 23 to 42 s each on one H200.", "rough r²SCAN relaxations of a search, in our DFT code, 3 runs (170 atoms): 285 to 709 s each on 4 vCPUs (AMD EPYC, Intel Xeon).", "the molecule O₂ in each method, in our DFT code (2 atoms): 88 s on one H200.", "r²SCAN force constants by finite differences, in our DFT code (171 atoms): 282 s on 8 vCPUs (AMD EPYC).", "r²SCAN relaxation and single point, in our DFT code (171 atoms): 14 s on one H200.", "single points in r²SCAN, HSE06, DD-PBE0, HISS, with the search for lower states, in our DFT code (171 atoms): 134 s on one H200.", "single points in HSE06, with the search for lower states, in our DFT code (171 atoms): 43 s on one H200."]}